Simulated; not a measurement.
{"material": "amorphous Hf₀.₉Si₀.₁O₂ on Si", "family": "amorphous insulators on silicon, germanium and other cubic channels", "design": {"channel": "Si", "host": "Hf", "guest": "Si", "share": 0.1, "nitrogen": 0}, "what": "one periodic stack of amorphous Hf₀.₉Si₀.₁O₂ and Si(001), with two interfaces", "formula": "Hf34O92Si92", "method": "A stack is periodic, with two abrupt interfaces on Si(001), and has no native oxide, interlayer, hydrogen or fixed charge. The insulator has just enough extra anions to take the electrons of the faces' cut bonds. The insulator was melted and quenched between the faces by the learned potential PET-MAD, with every mass set to 25 u, under restraints that keep the channel whole, its back bonds free of anions, the anions apart and the film unpolarised. Then r²SCAN relaxed it for up to about eight steps at one k-point, with the channel's inner planes held, and lined up the two sides by the potentials at their atoms. The insulator's edges are medians over 6 cells of the glass alone, which PET-MAD quenched and r²SCAN relaxed. They are from PBE0 with 1/ε∞ of exact exchange, in one snapshot of PET-MAD's zero-point and 300 K vibrations. The channel's edges are HSE06's at r²SCAN's lattice, with the valence edge raised as spin–orbit coupling raises r²SCAN's. The code is our DFT code, but for the channel's lattice and spin–orbit shift and the glass's ε∞, which are VASP's.", "check_against_measurements": {"summary": "This method failed its check, against internal photoemission from one group on 12 channels and photoemission from seven groups on silicon. Between channels, a change in the insulator's conduction edge over the channel's valence edge was 0.68 eV off (root mean square), where 0.5 was allowed and predicting no change gives 0.70. A change of insulator was 0.69 eV off for electrons, against 0.64, and 0.87 for holes, against 0.92. Without silica, both were about twice as far off as predicting no change. Against internal photoemission, the conduction edges of insulators other than silica lay 0.5 eV too low on silicon, on average, and 0.5 eV too high on germanium. Barriers for holes were 0.7 eV too high on average, and Al₂O₃'s and HfO₂'s on silicon 0.9 to 2.3 eV too high. Nine of the alloy channels weren't compared, SiGe among them. The channel's gap, which the barrier for electrons subtracts, is unchecked, as are the density, the permittivity and the bonds.", "properties": {}}, "caveats": ["The potential feels no long-range field, and it sets where the ions near the interface end up, and so the interface's dipole. Melting eight pairs again in r²SCAN moved their mean barriers by up to 0.7 eV, and the standard errors leave that out.", "A stack has a gap if r²SCAN gives it over 0.3 eV at its one k-point. The others are averaged in, and the mean is unsound if they are the majority.", "By our own rule, a cell is partly crystallised if its cations' strongest Bragg peak is over half a perfect crystal's. Glassy ones have 0.15 to 0.4 of it, and some lie between.", "The hybrid's gaps of these glasses can miss those of real films by about 2 eV either way. Silica's is 9.9 eV against a measured 8.9 (Afanas'ev and Stesmans, 2000)."], "against_photoemission": "In this design's mean, the insulator's conduction edge over the channel's valence edge is within 0.1 eV of one group's measured value, and the barrier for holes is 0.54 eV above one group's measured value.", "this_stack": {"electron_barrier_ev": 1.01, "hole_barrier_ev": 4.353, "r2scan_gap_at_one_k_point_ev": 1.029}, "mean_of_all_stacks": {"electron_barrier_ev": 1.473, "hole_barrier_ev": 3.889, "percent_with_a_gap": 100.0}, "partly_crystallised": false, "strongest_bragg_peak_of_the_cations": 0.242, "mean_atom_of_the_channel_faces": {"bonds_to_insulator_anions": 2.0, "bonds_to_insulator_cations": 0.0, "bonds_along_the_face": 0.0, "share_with_under_four_bonds": 0.0}, "largest_force_left_ev_angstrom": 0.082, "quench_ps": 13.8, "structure_from_learned_potential": {"lattice_angstrom": [[10.88, 0.0, 0.0], [0.0, 10.88, 0.0], [0.0, 0.0, 31.546]], "sites_fractional": [["Si", 0.021, 0.02, 0.4383], ["Si", 0.2343, 0.2221, 0.435], ["Si", 0.9757, 0.4731, 0.4367], ["Si", 0.2727, 0.7735, 0.4322], ["Si", 0.4774, 0.9761, 0.4294], ["Si", 0.764, 0.2718, 0.4348], ["Si", 0.5159, 0.5306, 0.4272], ["Si", 0.7255, 0.7259, 0.4289], ["Si", 0.124, 0.3702, 0.3928], ["Si", 0.3708, 0.1211, 0.388], ["Si", 0.1221, 0.8777, 0.3914], ["Si", 0.3726, 0.6332, 0.3857], ["Si", 0.6242, 0.3766, 0.3893], ["Si", 0.8753, 0.125, 0.393], ["Si", 0.6225, 0.8718, 0.3869], ["Si", 0.8753, 0.6174, 0.39], ["Si", 0.9992, 0.2488, 0.347], ["Si", 0.2461, 0.9974, 0.3451], ["Si", 0.9994, 0.7488, 0.3474], ["Si", 0.2462, 0.4976, 0.347], ["Si", 0.4988, 0.2492, 0.3463], ["Si", 0.7517, 0.0017, 0.3469], ["Si", 0.4994, 0.7517, 0.3428], ["Si", 0.7501, 0.4983, 0.345], ["Si", 0.125, 0.125, 0.3018], ["Si", 0.375, 0.375, 0.3018], ["Si", 0.125, 0.625, 0.3018], ["Si", 0.375, 0.875, 0.3018], ["Si", 0.625, 0.125, 0.3018], ["Si", 0.875, 0.375, 0.3018], ["Si", 0.625, 0.625, 0.3018], ["Si", 0.875, 0.875, 0.3018], ["Si", 0.0, 0.0, 0.2587], ["Si", 0.25, 0.25, 0.2587], ["Si", 0.0, 0.5, 0.2587], ["Si", 0.25, 0.75, 0.2587], ["Si", 0.5, 0.0, 0.2587], ["Si", 0.75, 0.25, 0.2587], ["Si", 0.5, 0.5, 0.2587], ["Si", 0.75, 0.75, 0.2587], ["Si", 0.125, 0.375, 0.2155], ["Si", 0.375, 0.125, 0.2155], ["Si", 0.125, 0.875, 0.2155], ["Si", 0.375, 0.625, 0.2155], ["Si", 0.625, 0.375, 0.2155], ["Si", 0.875, 0.125, 0.2155], ["Si", 0.625, 0.875, 0.2155], ["Si", 0.875, 0.625, 0.2155], ["Si", 0.0, 0.25, 0.1724], ["Si", 0.25, 0.0, 0.1724], ["Si", 0.0, 0.75, 0.1724], ["Si", 0.25, 0.5, 0.1724], ["Si", 0.5, 0.25, 0.1724], ["Si", 0.75, 0.0, 0.1724], ["Si", 0.5, 0.75, 0.1724], ["Si", 0.75, 0.5, 0.1724], ["Si", 0.125, 0.125, 0.1293], ["Si", 0.375, 0.375, 0.1293], ["Si", 0.125, 0.625, 0.1293], ["Si", 0.375, 0.875, 0.1293], ["Si", 0.625, 0.125, 0.1293], ["Si", 0.875, 0.375, 0.1293], ["Si", 0.625, 0.625, 0.1293], ["Si", 0.875, 0.875, 0.1293], ["Si", 0.0019, 0.0002, 0.0852], ["Si", 0.244, 0.2562, 0.0854], ["Si", 0.0049, 0.4997, 0.085], ["Si", 0.2467, 0.7487, 0.0867], ["Si", 0.4973, 0.0045, 0.087], ["Si", 0.7457, 0.2519, 0.0838], ["Si", 0.5061, 0.4972, 0.084], ["Si", 0.751, 0.7449, 0.0889], ["Si", 0.1303, 0.383, 0.0373], ["Si", 0.3683, 0.1296, 0.0443], ["Si", 0.1239, 0.8695, 0.0415], ["Si", 0.3774, 0.6292, 0.0449], ["Si", 0.6226, 0.3706, 0.0347], ["Si", 0.8733, 0.1238, 0.0423], ["Si", 0.6278, 0.8728, 0.0494], ["Si", 0.8738, 0.625, 0.0449], ["Si", 0.9823, 0.2641, 0.9992], ["Si", 0.2711, 0.9796, 0.0023], ["Si", 0.9663, 0.7731, 0.0006], ["Si", 0.2872, 0.4951, 0.9952], ["Si", 0.4644, 0.2573, 0.9937], ["Si", 0.7567, 0.9767, 0.0039], ["Si", 0.4841, 0.7797, 0.0055], ["Si", 0.7832, 0.4823, 0.9975], ["O", 0.3226, 0.3905, 0.8478], ["O", 0.4738, 0.1723, 0.9515], ["Hf", 0.8435, 0.7127, 0.8142], ["O", 0.4001, 0.8655, 0.8954], ["Hf", 0.0873, 0.2219, 0.6721], ["Hf", 0.2784, 0.1455, 0.7481], ["O", 0.4817, 0.0933, 0.866], ["O", 0.9598, 0.2619, 0.8459], ["O", 0.4892, 0.8856, 0.8083], ["O", 0.915, 0.392, 0.769], ["Hf", 0.6076, 0.6016, 0.5703], ["Hf", 0.1057, 0.3913, 0.7582], ["O", 0.0297, 0.5671, 0.605], ["Hf", 0.0991, 0.0848, 0.9153], ["Si", 0.5416, 0.2914, 0.7423], ["O", 0.1736, 0.6592, 0.696], ["Hf", 0.0019, 0.7294, 0.7085], ["O", 0.8651, 0.8802, 0.9883], ["O", 0.6801, 0.3348, 0.7572], ["Hf", 0.6331, 0.5238, 0.8471], ["O", 0.0254, 0.3197, 0.6145], ["O", 0.034, 0.5277, 0.4802], ["Hf", 0.3856, 0.3905, 0.5161], ["O", 0.331, 0.7605, 0.7765], ["O", 0.2797, 0.5806, 0.9524], ["O", 0.5779, 0.1697, 0.7135], ["O", 0.2585, 0.507, 0.7547], ["O", 0.5357, 0.0382, 0.4714], ["O", 0.3459, 0.0133, 0.7084], ["Hf", 0.8457, 0.8789, 0.519], ["Hf", 0.7946, 0.5068, 0.736], ["O", 0.478, 0.1337, 0.6235], ["O", 0.5178, 0.8758, 0.6329], ["O", 0.2884, 0.6874, 0.8571], ["O", 0.4835, 0.3972, 0.7132], ["O", 0.9544, 0.9088, 0.8094], ["O", 0.8807, 0.9092, 0.5862], ["Si", 0.0109, 0.8918, 0.8582], ["Hf", 0.3536, 0.2028, 0.8391], ["O", 0.502, 0.5633, 0.8884], ["O", 0.6624, 0.6474, 0.7237], ["O", 0.4952, 0.5811, 0.802], ["Hf", 0.5958, 0.729, 0.6691], ["O", 0.7041, 0.0342, 0.6665], ["Hf", 0.8093, 0.2706, 0.8099], ["O", 0.8984, 0.5812, 0.6865], ["O", 0.3406, 0.2618, 0.5664], ["O", 0.156, 0.9244, 0.8608], ["O", 0.005, 0.708, 0.9563], ["O", 0.7835, 0.7924, 0.4693], ["O", 0.2319, 0.4714, 0.5423], ["O", 0.5197, 0.7219, 0.96], ["O", 0.2286, 0.2204, 0.6356], ["O", 0.0109, 0.7831, 0.6441], ["O", 0.9326, 0.6551, 0.7621], ["Si", 0.6273, 0.1085, 0.5034], ["Hf", 0.3943, 0.678, 0.9154], ["Hf", 0.3847, 0.8366, 0.5865], ["O", 0.1184, 0.4917, 0.8156], ["O", 0.2906, 0.8124, 0.6468], ["O", 0.2115, 0.0137, 0.9563], ["Hf", 0.5117, 0.0241, 0.6715], ["O", 0.0257, 0.202, 0.9543], ["Hf", 0.1301, 0.6315, 0.5201], ["O", 0.8799, 0.3692, 0.9895], ["O", 0.5434, 0.6049, 0.6295], ["O", 0.8687, 0.372, 0.45], ["O", 0.1276, 0.1226, 0.4492], ["O", 0.4202, 0.6582, 0.7078], ["Hf", 0.537, 0.7393, 0.767], ["O", 0.6228, 0.6247, 0.445], ["O", 0.5396, 0.1718, 0.5399], ["Hf", 0.203, 0.3618, 0.5974], ["O", 0.7006, 0.8177, 0.8006], ["O", 0.785, 0.3621, 0.6814], ["O", 0.9582, 0.9854, 0.8933], ["O", 0.7838, 0.5515, 0.9518], ["Hf", 0.3384, 0.4948, 0.6981], ["O", 0.3048, 0.2682, 0.4769], ["Hf", 0.3102, 0.5497, 0.8155], ["O", 0.5216, 0.8592, 0.7158], ["Si", 0.4309, 0.1401, 0.5744], ["O", 0.7763, 0.6266, 0.869], ["O", 0.3993, 0.9025, 0.9871], ["O", 0.0323, 0.3817, 0.6951], ["O", 0.9696, 0.9658, 0.4826], ["O", 0.2972, 0.0504, 0.8047], ["O", 0.7881, 0.5361, 0.6034], ["Hf", 0.5168, 0.0026, 0.9273], ["O", 0.724, 0.0142, 0.5233], ["O", 0.7251, 0.1138, 0.8171], ["O", 0.3703, 0.0064, 0.5648], ["O", 0.2325, 0.723, 0.5721], ["O", 0.4902, 0.7318, 0.5543], ["O", 0.2414, 0.3028, 0.7149], ["Hf", 0.1688, 0.6746, 0.6289], ["O", 0.1796, 0.2593, 0.7945], ["Hf", 0.9183, 0.6076, 0.9133], ["Hf", 0.1049, 0.3594, 0.8595], ["O", 0.696, 0.2192, 0.4776], ["O", 0.1223, 0.8627, 0.7355], ["O", 0.22, 0.7163, 0.4764], ["O", 0.3742, 0.3758, 0.9839], ["O", 0.1067, 0.1089, 0.7265], ["O", 0.6924, 0.3579, 0.8481], ["O", 0.8928, 0.8886, 0.712], ["O", 0.6524, 0.9334, 0.8926], ["O", 0.7617, 0.7764, 0.6453], ["Hf", 0.9832, 0.9927, 0.752], ["O", 0.9875, 0.7331, 0.5399], ["O", 0.7468, 0.7241, 0.5524], ["O", 0.9249, 0.1168, 0.6658], ["O", 0.8639, 0.1393, 0.7513], ["O", 0.2052, 0.1981, 0.8804], ["O", 0.4406, 0.2413, 0.7775], ["Hf", 0.8561, 0.9388, 0.6463], ["O", 0.6559, 0.0162, 0.9694], ["O", 0.2589, 0.4968, 0.638], ["O", 0.5301, 0.4547, 0.5476], ["O", 0.4361, 0.4848, 0.4668], ["O", 0.027, 0.4707, 0.9007], ["O", 0.9706, 0.7476, 0.8648], ["Hf", 0.2989, 0.8152, 0.7131], ["Hf", 0.6292, 0.9762, 0.835], ["Hf", 0.9091, 0.4482, 0.6405], ["O", 0.3765, 0.8752, 0.4464], ["Hf", 0.771, 0.1863, 0.7], ["O", 0.7397, 0.5657, 0.7947], ["Hf", 0.3211, 0.8675, 0.8351], ["Hf", 0.8833, 0.7016, 0.5934]]}, "structure_after_r2scan": {"lattice_angstrom": [[10.88, 0.0, 0.0], [0.0, 10.88, 0.0], [0.0, 0.0, 31.546]], "sites_fractional": [["Si", 0.0234, 0.0216, 0.4359], ["Si", 0.2359, 0.2223, 0.4331], ["Si", 0.9767, 0.4736, 0.4346], ["Si", 0.2742, 0.7746, 0.4303], ["Si", 0.4789, 0.9764, 0.4278], ["Si", 0.766, 0.273, 0.4332], ["Si", 0.5172, 0.5316, 0.4255], ["Si", 0.7263, 0.7254, 0.4271], ["Si", 0.1258, 0.3711, 0.3923], ["Si", 0.3727, 0.1216, 0.3873], ["Si", 0.1228, 0.8776, 0.3906], ["Si", 0.3729, 0.6332, 0.385], ["Si", 0.6244, 0.3763, 0.3889], ["Si", 0.8757, 0.1255, 0.3924], ["Si", 0.6241, 0.8726, 0.3864], ["Si", 0.8764, 0.6181, 0.3893], ["Si", 0.0, 0.2494, 0.3465], ["Si", 0.2473, 0.9977, 0.3445], ["Si", 0.9999, 0.749, 0.3466], ["Si", 0.2468, 0.4979, 0.3462], ["Si", 0.4997, 0.2495, 0.3456], ["Si", 0.7523, 0.0022, 0.3462], ["Si", 0.5002, 0.7525, 0.3424], ["Si", 0.7504, 0.4985, 0.3446], ["Si", 0.125, 0.125, 0.3018], ["Si", 0.375, 0.375, 0.3018], ["Si", 0.125, 0.625, 0.3018], ["Si", 0.375, 0.875, 0.3018], ["Si", 0.625, 0.125, 0.3018], ["Si", 0.875, 0.375, 0.3018], ["Si", 0.625, 0.625, 0.3018], ["Si", 0.875, 0.875, 0.3018], ["Si", 0.0, 0.0, 0.2587], ["Si", 0.25, 0.25, 0.2587], ["Si", 0.0, 0.5, 0.2587], ["Si", 0.25, 0.75, 0.2587], ["Si", 0.5, 0.0, 0.2587], ["Si", 0.75, 0.25, 0.2587], ["Si", 0.5, 0.5, 0.2587], ["Si", 0.75, 0.75, 0.2587], ["Si", 0.125, 0.375, 0.2155], ["Si", 0.375, 0.125, 0.2155], ["Si", 0.125, 0.875, 0.2155], ["Si", 0.375, 0.625, 0.2155], ["Si", 0.625, 0.375, 0.2155], ["Si", 0.875, 0.125, 0.2155], ["Si", 0.625, 0.875, 0.2155], ["Si", 0.875, 0.625, 0.2155], ["Si", 0.0, 0.25, 0.1724], ["Si", 0.25, 0.0, 0.1724], ["Si", 0.0, 0.75, 0.1724], ["Si", 0.25, 0.5, 0.1724], ["Si", 0.5, 0.25, 0.1724], ["Si", 0.75, 0.0, 0.1724], ["Si", 0.5, 0.75, 0.1724], ["Si", 0.75, 0.5, 0.1724], ["Si", 0.125, 0.125, 0.1293], ["Si", 0.375, 0.375, 0.1293], ["Si", 0.125, 0.625, 0.1293], ["Si", 0.375, 0.875, 0.1293], ["Si", 0.625, 0.125, 0.1293], ["Si", 0.875, 0.375, 0.1293], ["Si", 0.625, 0.625, 0.1293], ["Si", 0.875, 0.875, 0.1293], ["Si", 0.0025, 0.0004, 0.0851], ["Si", 0.2452, 0.2559, 0.0853], ["Si", 0.0055, 0.4996, 0.085], ["Si", 0.2479, 0.7478, 0.0864], ["Si", 0.498, 0.0036, 0.0871], ["Si", 0.747, 0.2516, 0.0836], ["Si", 0.5066, 0.497, 0.0838], ["Si", 0.7517, 0.744, 0.0888], ["Si", 0.1326, 0.3843, 0.0371], ["Si", 0.3711, 0.1305, 0.0441], ["Si", 0.126, 0.8702, 0.0413], ["Si", 0.3789, 0.629, 0.0441], ["Si", 0.6243, 0.3714, 0.0342], ["Si", 0.8754, 0.1247, 0.0419], ["Si", 0.6291, 0.8728, 0.0493], ["Si", 0.8751, 0.6245, 0.0444], ["Si", 0.9844, 0.2671, 0.9998], ["Si", 0.2742, 0.9813, 0.0024], ["Si", 0.9685, 0.7738, 0.0011], ["Si", 0.29, 0.493, 0.9949], ["Si", 0.4673, 0.2579, 0.9938], ["Si", 0.7603, 0.976, 0.0045], ["Si", 0.4869, 0.7797, 0.0052], ["Si", 0.7853, 0.4817, 0.9973], ["O", 0.3279, 0.3941, 0.8452], ["O", 0.479, 0.1723, 0.9511], ["Hf", 0.8465, 0.7179, 0.8146], ["O", 0.4027, 0.8656, 0.8943], ["Hf", 0.0927, 0.2215, 0.6708], ["Hf", 0.2852, 0.1441, 0.747], ["O", 0.484, 0.097, 0.8646], ["O", 0.968, 0.2708, 0.8438], ["O", 0.4924, 0.8879, 0.8079], ["O", 0.9201, 0.3964, 0.7678], ["Hf", 0.6115, 0.5984, 0.5695], ["Hf", 0.112, 0.3911, 0.7576], ["O", 0.031, 0.5698, 0.6049], ["Hf", 0.1041, 0.0904, 0.9163], ["Si", 0.5487, 0.2919, 0.7415], ["O", 0.1752, 0.659, 0.695], ["Hf", 0.0061, 0.7311, 0.7081], ["O", 0.8671, 0.8797, 0.9875], ["O", 0.6854, 0.3376, 0.7569], ["Hf", 0.6385, 0.5254, 0.8476], ["O", 0.0307, 0.3231, 0.614], ["O", 0.0355, 0.5296, 0.4783], ["Hf", 0.3871, 0.3911, 0.5138], ["O", 0.3381, 0.7557, 0.7756], ["O", 0.2824, 0.5778, 0.9513], ["O", 0.5852, 0.1707, 0.7124], ["O", 0.2654, 0.5053, 0.7528], ["O", 0.5375, 0.039, 0.4699], ["O", 0.3518, 0.0128, 0.7071], ["Hf", 0.8508, 0.8781, 0.5163], ["Hf", 0.7988, 0.5102, 0.7364], ["O", 0.4843, 0.1337, 0.6229], ["O", 0.5189, 0.8746, 0.6328], ["O", 0.2922, 0.6875, 0.8561], ["O", 0.4917, 0.3964, 0.7113], ["O", 0.958, 0.9117, 0.8092], ["O", 0.8814, 0.9061, 0.585], ["Si", 0.0144, 0.8961, 0.8582], ["Hf", 0.354, 0.205, 0.8386], ["O", 0.5056, 0.5651, 0.8878], ["O", 0.6664, 0.6491, 0.7229], ["O", 0.5022, 0.5834, 0.8017], ["Hf", 0.5973, 0.7267, 0.6683], ["O", 0.7088, 0.0313, 0.666], ["Hf", 0.8155, 0.2725, 0.809], ["O", 0.9031, 0.5811, 0.6865], ["O", 0.348, 0.2621, 0.5656], ["O", 0.1599, 0.9242, 0.8589], ["O", 0.008, 0.7107, 0.9561], ["O", 0.7859, 0.7908, 0.4679], ["O", 0.2333, 0.4706, 0.5408], ["O", 0.523, 0.7274, 0.9584], ["O", 0.2317, 0.2171, 0.6336], ["O", 0.014, 0.7849, 0.6436], ["O", 0.9329, 0.6606, 0.7616], ["Si", 0.6315, 0.1076, 0.5015], ["Hf", 0.3967, 0.6772, 0.9156], ["Hf", 0.3856, 0.837, 0.5862], ["O", 0.1234, 0.4941, 0.8139], ["O", 0.2921, 0.8128, 0.6461], ["O", 0.2174, 0.0153, 0.9554], ["Hf", 0.5175, 0.0242, 0.6708], ["O", 0.0317, 0.2073, 0.9544], ["Hf", 0.1322, 0.631, 0.5179], ["O", 0.8817, 0.3695, 0.987], ["O", 0.5507, 0.6, 0.6292], ["O", 0.8699, 0.3735, 0.449], ["O", 0.1289, 0.1242, 0.4479], ["O", 0.4208, 0.6546, 0.7034], ["Hf", 0.5472, 0.7432, 0.768], ["O", 0.6234, 0.6252, 0.4438], ["O", 0.5469, 0.1674, 0.5396], ["Hf", 0.2075, 0.36, 0.5956], ["O", 0.7045, 0.8226, 0.8001], ["O", 0.7914, 0.3595, 0.6801], ["O", 0.9641, 0.9927, 0.8925], ["O", 0.7842, 0.5517, 0.9512], ["Hf", 0.3442, 0.4891, 0.6963], ["O", 0.3072, 0.2685, 0.4754], ["Hf", 0.3162, 0.5545, 0.8133], ["O", 0.5227, 0.8555, 0.7157], ["Si", 0.4367, 0.1397, 0.5736], ["O", 0.7791, 0.6303, 0.8687], ["O", 0.4025, 0.9039, 0.986], ["O", 0.041, 0.3817, 0.6944], ["O", 0.9731, 0.9655, 0.4805], ["O", 0.3014, 0.0517, 0.8037], ["O", 0.7917, 0.5352, 0.6027], ["Hf", 0.5204, 0.0014, 0.9295], ["O", 0.7297, 0.0133, 0.5205], ["O", 0.7355, 0.1142, 0.8166], ["O", 0.3729, 0.0071, 0.5648], ["O", 0.2339, 0.724, 0.5715], ["O", 0.4924, 0.7301, 0.5557], ["O", 0.249, 0.3007, 0.7129], ["Hf", 0.1716, 0.6738, 0.6282], ["O", 0.1866, 0.259, 0.7929], ["Hf", 0.9185, 0.6123, 0.9143], ["Hf", 0.1108, 0.3674, 0.8599], ["O", 0.6978, 0.2203, 0.4762], ["O", 0.1283, 0.8632, 0.7353], ["O", 0.2217, 0.7169, 0.475], ["O", 0.3762, 0.3744, 0.9815], ["O", 0.1125, 0.1083, 0.7252], ["O", 0.699, 0.3601, 0.8466], ["O", 0.9001, 0.892, 0.7112], ["O", 0.6528, 0.9344, 0.8916], ["O", 0.7636, 0.777, 0.6446], ["Hf", 0.9898, 0.9934, 0.7519], ["O", 0.9894, 0.7325, 0.5382], ["O", 0.7486, 0.7202, 0.5509], ["O", 0.9293, 0.1169, 0.6634], ["O", 0.8718, 0.1421, 0.7498], ["O", 0.208, 0.2035, 0.88], ["O", 0.4469, 0.2413, 0.776], ["Hf", 0.8615, 0.9375, 0.645], ["O", 0.6616, 0.0145, 0.9685], ["O", 0.2638, 0.4948, 0.636], ["O", 0.5343, 0.4543, 0.5454], ["O", 0.4354, 0.487, 0.4653], ["O", 0.0299, 0.4788, 0.8994], ["O", 0.9718, 0.7532, 0.8653], ["Hf", 0.3048, 0.8124, 0.7124], ["Hf", 0.6268, 0.986, 0.8357], ["Hf", 0.9123, 0.4492, 0.6401], ["O", 0.3778, 0.8759, 0.445], ["Hf", 0.778, 0.1846, 0.6985], ["O", 0.7425, 0.571, 0.7946], ["Hf", 0.3252, 0.8666, 0.8354], ["Hf", 0.8847, 0.7022, 0.5916]]}, "definitions": "The barrier for holes is the channel's valence edge less the insulator's, and that for electrons is the insulator's conduction edge less the channel's. By our own rule, the glass's valence edge passes over one filled level for every 20 anions, which in oxides usually puts it 0.2 to 0.7 eV under the highest, and with nitrogen can put it further. Its conduction edge passes over up to as many empty levels that are spread over fewer than ten atoms.", "run_times": ["r²SCAN and HSE06 on the channel's crystal in our DFT code (8 atoms): 26 s on 16 vCPUs (Intel Xeon).", "melt, quench and vibrations of the glass with PET-MAD, 6 runs (99 atoms): 1,576 to 2,757 s each on 4 vCPUs (AMD EPYC).", "r²SCAN relaxation of the glass in our DFT code, 6 runs (99 atoms): 158 to 299 s each on 16 vCPUs (AMD EPYC, Intel Xeon).", "levels of the glass in our DFT code, once with HSE06 and twice with dielectric-dependent PBE0, 6 runs (99 atoms): 419 to 753 s each on 16 vCPUs (AMD EPYC, Intel Xeon).", "melt and quench of the insulator on the channel with PET-MAD, 10 runs (218 atoms): 436 to 1,356 s each on 16 vCPUs (AMD EPYC, Intel Xeon).", "r²SCAN relaxation of the stack in our DFT code, 10 runs (218 atoms): 200 to 692 s each on 16 vCPUs (AMD EPYC, Intel Xeon)."]}